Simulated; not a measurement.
{"formula": "RbNa2InBr6", "space_group": "R3", "property": "orbital make-up of the electronic states", "method": {"name": "r²SCAN+rVV10, with Löwdin's projections of the states", "program": "our DFT code", "known_error": "In our tests on 61 crystals, our DFT code and VASP agreed within 0.05 eV on a centre and 1 point on a share nine times in ten, but another choice of orbitals often changes a share by 10 to 60% of itself, and typically moves a centre by 0.1 eV, or by 0.3 for an early metal's d and 0.7 for a metal's p."}, "notes": ["Our DFT code projects the states on free atoms' orbitals, made orthogonal by Löwdin's method, and our own script averages over energy, so counts and shares are approximate.", "A shell's centre is the mean energy of the middle 80% of its filled states, over all its element's atoms, and its marks are the means around their 10% and 90% points. Its count includes its share of the bonds, so a formally empty shell has one too.", "Energies are from the valence-band top, and states are counted down to −17 eV. A shell may have gaps between its marks, so its centre is a mean and needn't be a level. Weight in a distant band can pull a mark far out, and the centre too.", "The shares of the highest filled and the lowest empty state are means over any states that are degenerate with them. Those within 0.3 eV can differ, since a flatter band nearby can outweigh that state.", "The rest of the states lies in shells that aren't named, such as most elements' outer s, or in no orbital, as between the atoms. Most metals' empty p shells aren't projected on, so their neighbours' counts and shares take in part of that weight.", "These states are calculated without spin–orbit coupling, which would split Br 4p, In 5p and Rb 4p.", "The remaining notes are on the crystal's structure and ground state.", "The gap of a halide in r²SCAN+rVV10 is typically 25 to 35% too narrow, by our tests."], "values": {"filled_shells": {"Rb 4p": {"electrons_per_atom": 6.0, "centre_eV": -8.94, "lower_mark_eV": -9.0, "upper_mark_eV": -8.9}, "In 5s": {"electrons_per_atom": 0.9, "centre_eV": -5.13, "lower_mark_eV": -12.7, "upper_mark_eV": -4.4}, "In 5p": {"electrons_per_atom": 1.5, "centre_eV": null, "lower_mark_eV": null, "upper_mark_eV": -2.0}, "Br 4p": {"electrons_per_atom": 5.5, "centre_eV": -0.95, "lower_mark_eV": -2.5, "upper_mark_eV": -0.1}}, "shares_within_0.3_eV_of_the_valence_band_top_percent": {"Br 4p": 99, "the rest": 1}, "shares_within_0.3_eV_of_the_conduction_band_bottom_percent": {"In 5s": 45, "Br 4p": 38, "the rest": 16}, "shares_of_the_highest_filled_state_percent": {"Br 4p": 99, "the rest": 1}, "shares_of_the_lowest_empty_state_percent": {"In 5s": 39, "Br 4p": 30, "the rest": 30}}, "structure": {"cell": {"a": 7.395, "c": 20.256}, "sites": [["Rb", "3a", 0, 0, 0], ["Na", "3a", 0, 0, 0.1945], ["Na", "3a", 0, 0, 0.7149], ["In", "3a", 0, 0, 0.5253], ["Br", "9b", 0.0271, 0.3617, 0.1186], ["Br", "9b", 0.0873, 0.734, 0.2752]], "relaxed_in": "r²SCAN+rVV10", "starting_structure": "a calculated one from the Alexandria database"}, "ground_state": {"method": "r²SCAN+rVV10", "program": "our DFT code", "energy_above_hull_meV_per_atom": 47, "magnetic_order": "none"}, "notes_on_the_results": {"notes": ["Part of In 5p lies far down, among the s bands, which pull its lower mark down to −13.3 eV, and can pull its centre too, which comes out at −5.78 eV, so neither is given as a value.", "The highest energy at which Rb 4p holds most of the states is −8.90 eV, and the next band begins 4.35 eV above that."]}, "run_times": {"this_property": ["Our DFT code, r²SCAN+rVV10 single point with density of states (10 atoms, 4×4×4 k-mesh, 9×9×9 k-mesh for the density of states): 50 s on 16 vCPUs (Intel Xeon)."]}}